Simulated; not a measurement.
{"formula": "Ta2PtS6", "space_group": "C2/m", "property": "Bader charges", "method": {"name": "r²SCAN+rVV10, with Bader's analysis of the density", "program": "our DFT code", "known_error": "In our tests on over 100 crystals, our DFT code's and VASP's mean charges of an element differed by 0.01 e in the median, and by about 0.3 e at most, in perchlorates, where our DFT code's match a calculation with all the electrons."}, "notes": ["Sites are numbered by element in the order of the structure's list, and are given only where an element's atoms differ by 0.05 e or more.", "A Bader charge is not an oxidation state: in a salt it's usually smaller, and in an alloy it also counts how the atoms share the space.", "Our own script averages the atoms' charges, and gives any maximum of the density on a bond between two like atoms of a non-metal or metalloid to those atoms.", "Electrons between the atoms, as in an electride, count as an atom's unless the density has a maximum there.", "The values leave out spin–orbit coupling."], "values": {"mean_charges_e": {"Pt": 0.19, "Ta": 2.11, "S": -0.73}, "charges_of_unlike_sites_e": {"S1": -0.68, "S2": -0.68, "S3": -0.85}, "mean_basin_volumes_Å3": {"Pt": 18.9, "Ta": 11.6, "S": 22.2}}, "structure": {"cell": {"a": 11.933, "b": 3.276, "c": 9.978, "beta": 115.95}, "sites": [["Pt", "2a", 0, 0, 0], ["Ta", "4i", 0.3164, 0, 0.7067], ["S", "4i", 0.0119, 0, 0.2405], ["S", "4i", 0.2169, 0, 0.1275], ["S", "4i", 0.339, 0, 0.4586]], "relaxed_in": "r²SCAN+rVV10", "starting_structure": "a calculated one from the Open Quantum Materials Database"}, "ground_state": {"method": "r²SCAN+rVV10", "program": "our DFT code", "energy_above_hull_meV_per_atom": 0, "magnetic_order": "none"}, "run_times": {"this_property": ["Our DFT code, r²SCAN+rVV10 single point with Bader charges (9 atoms, 525 k-points): 17 s on 16 vCPUs (AMD EPYC)."]}}